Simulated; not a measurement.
{"material": "amorphous SiO₂/largely crystalline HfO₂ with an oxide layer of 50% Be and 50% Ho, at 10.9×10¹⁴ cations/cm²", "family": "thinner and thicker dipole layers between amorphous silica and largely crystalline hafnia", "design": {"dopant": "Ho", "codopant": "Be", "share": 50, "cations": 12}, "added_cations_1e14_per_cm2": {"Be": 5.44, "Ho": 5.44}, "method": "Learned potentials made this structure. NEP89 quenched the two films, and PET-MAD relaxed them, and then, with every mass set to 25 u, melted the middle of the stack at 5000 K, held it at 3200 K for 4.5 ps, cooled it to 1400 K in 9 ps and then to 100 K, and relaxed it. r²SCAN in our DFT code at 500 eV (PAW, Γ point, dipole correction) then relaxed it for up to 12 steps, towards 0.12 eV/Å. Atoms tagged 0 stayed where the potentials put them, and those tagged 2 moved as one body. The undoped stacks' and crystalline oxides' values were calculated beforehand in our DFT code, with the same PAW files. A threshold shift is the vacuum step of a blank, which is the same stack with a layer of HfO₂, less this stack's. The learned potential is poor for open 4f shells, so it melted Y in place of Ho, and only the DFT relaxation tells the two apart. There Ho is trivalent, with its 4f electrons held in the core, so their levels are left out of the gap. The blank's layer has as many cations as this one. What HSE06 adds to the blank is taken from a blank with eight. No cell was tested for whether bonds still join the silica to the hafnia.", "check_against_measurements": "At this dose the method failed its check. With La, Al and Y, mean shifts from the blank were 0.37 V off, where predicting no shift gives 0.29, though the three came out in the measured order. From the stack with no layer, which wasn't the check's zero, they were 0.20 V off. The measured values were interpolated or scaled from other doses, and the other elements and quantities are unchecked at this one. No measured shift was compared for Be. No measured shift was compared for Ho.", "limits": "There is no silicon channel, gate metal or fixed charge, and the layer was put at the interface by hand. The potentials have no explicit long-range electrostatics. PET-MAD's energies favour large dipoles more than r²SCAN's do, so it probably exaggerates differences between layers. The slab's free faces can set its gap. The melt's height is fixed by an assumed volume for each oxide, which the added thickness mostly repeats.", "note": "This is one small glass. Its step scatters from glass to glass by 0.6 to 1.2 V, depending on the layer, so only the mean of many is a prediction. A state's shares are as our DFT code divides it among the atoms, and another division would give other shares.", "caution": "Some of these results are doubtful; see the notes after them.", "zero_of_the_shifts": "The blank only adds HfO₂ to HfO₂, which should shift nothing, yet its vacuum step lies 0.41 ± 0.05 V from that of the stack with no layer, for an unknown cause. So the zero of these shifts is unsure by about that much, and those from the blank were mostly more negative than the measured ones. This layer's mean shift is negative from the blank and positive from the stack with no layer, so the calculation doesn't show which way it moves a threshold.", "threshold_shift_of_all_cells_V": {"mean": -0.375, "standard_error": 0.075, "cells": 128, "mean_from_the_stack_with_no_layer": 0.035}, "r2SCAN": {"vacuum_step_hafnia_less_silica_eV": -0.343, "slab_gap_eV": 4.375, "highest_filled_state_shares": {"O": 0.95, "Si": 0.0, "Hf": 0.04, "Ho": 0.0, "Be": 0.0}, "lowest_empty_state_shares": {"O": 0.63, "Si": 0.33, "Hf": 0.0, "Ho": 0.02, "Be": 0.01}, "threshold_shift_V": -0.357, "largest_force_left_eV_per_angstrom": 0.068, "dopants": {"Be": {"effective_coordination_number": 3.06, "oxygen_bond_angstrom": 1.548, "share_of_its_oxygens_on_Si": 0.33, "share_of_its_oxygens_on_Hf": 0.4}, "Ho": {"effective_coordination_number": 5.14, "oxygen_bond_angstrom": 2.234, "share_of_its_oxygens_on_Si": 0.28, "share_of_its_oxygens_on_Hf": 0.6}}, "Si_O_Si_bridges": 42, "oxygens_on_one_Si": 12, "O_O_bonds": 0}, "structure_from_the_learned_potentials": {"cell_angstrom": [10.5, 10.5, 30.0], "elements": "O O O O O O Si Si O Si Si O Si Si O O O Si O O O O O Si O Si O O O O O O Si O O Si Si Si O Si O O O O Si O O O Si O O Si Si Si O Si O O O Si O Si O O O Si O O O Si O O O Hf O Hf O O Hf O O O O O Hf Hf O O O O O O Hf O Hf O O O O Hf O O O O O O Hf Hf Hf Hf O O Hf O O O Hf Hf O O O Hf O O O Hf Hf Hf O Hf O O O Hf Hf O O Hf O O O O O Hf Ho Be O O O Ho O O Ho O Ho O Be Be Ho Be O O O Be O Be Ho O O O O", "tags": "010010110101110000001111100001100101110110010101000011100010001111111111211221122212122212112112111122211112121122222122212122222121121112112111111111111111111111111111111", "positions_angstrom": [[6.141, 8.973, 7.698], [1.116, 1.175, 12.566], [9.391, 1.949, 9.458], [10.166, 5.298, 6.652], [0.872, 7.655, 10.213], [6.963, 2.756, 8.811], [8.353, 3.226, 9.602], [0.736, 0.068, 13.693], [1.742, 6.793, 5.88], [4.504, 8.511, 10.72], [8.683, 5.002, 7.258], [8.827, 0.331, 11.489], [9.434, 3.873, 12.515], [4.431, 2.602, 16.947], [5.403, 3.307, 6.853], [3.148, 7.397, 8.057], [1.824, 9.548, 8.382], [3.17, 6.574, 6.652], [3.683, 3.306, 8.831], [4.172, 9.455, 9.448], [5.058, 9.449, 11.895], [7.099, 10.256, 13.325], [8.715, 8.278, 12.368], [3.268, 4.036, 10.349], [5.564, 7.38, 10.353], [0.199, 6.823, 6.403], [8.494, 9.266, 6.974], [4.538, 7.1, 5.924], [6.724, 8.22, 5.403], [4.538, 4.812, 11.029], [0.442, 3.679, 12.087], [7.877, 6.436, 7.037], [0.592, 8.653, 8.968], [2.789, 2.938, 11.462], [10.077, 9.801, 9.452], [9.039, 0.412, 9.892], [1.937, 6.728, 10.999], [5.497, 9.882, 13.377], [7.638, 0.006, 9.213], [8.784, 6.944, 13.343], [3.464, 1.404, 16.492], [3.407, 5.007, 6.904], [8.854, 4.558, 8.832], [1.442, 6.531, 12.539], [5.357, 8.448, 6.342], [8.957, 5.464, 12.566], [4.016, 9.436, 6.684], [6.537, 4.439, 13.284], [8.147, 7.855, 6.192], [7.968, 3.675, 6.573], [6.979, 1.038, 6.865], [7.304, 10.127, 7.686], [1.18, 7.569, 13.764], [5.622, 5.772, 10.248], [4.806, 0.772, 13.845], [4.506, 4.257, 7.82], [0.11, 7.644, 7.805], [5.345, 5.358, 8.733], [7.377, 8.959, 17.071], [3.329, 9.028, 8.132], [9.567, 7.525, 5.424], [6.842, 2.643, 7.201], [8.347, 3.405, 11.3], [9.619, 10.316, 13.882], [3.224, 7.674, 11.197], [8.554, 9.848, 12.729], [2.173, 5.283, 10.255], [5.461, 3.103, 15.801], [7.067, 5.431, 10.727], [1.663, 2.725, 12.639], [1.361, 0.467, 15.102], [1.98, 3.086, 14.182], [10.389, 3.516, 24.595], [3.378, 9.159, 19.034], [6.895, 7.72, 20.778], [10.387, 10.207, 23.07], [5.137, 9.089, 22.782], [5.16, 10.295, 19.008], [5.185, 6.537, 20.436], [5.136, 6.367, 22.583], [5.138, 3.837, 22.773], [6.885, 3.518, 24.592], [1.719, 5.294, 18.925], [8.637, 9.092, 22.777], [5.094, 1.233, 20.445], [6.887, 4.956, 23.063], [10.39, 6.323, 24.535], [10.385, 1.074, 24.546], [1.692, 2.582, 18.648], [1.636, 9.087, 22.778], [10.388, 5.238, 20.898], [3.427, 2.48, 20.556], [1.636, 7.615, 24.167], [3.384, 10.454, 20.895], [3.276, 3.999, 19.204], [8.638, 3.842, 22.781], [8.49, 2.664, 18.82], [10.446, 7.751, 20.751], [6.734, 2.456, 20.604], [6.909, 9.113, 19.284], [5.145, 1.116, 22.586], [8.637, 6.369, 22.58], [3.384, 8.763, 24.597], [6.914, 10.452, 20.907], [3.342, 5.226, 20.94], [1.677, 10.365, 18.957], [6.89, 3.929, 19.183], [1.637, 2.368, 24.171], [8.694, 6.576, 20.536], [5.136, 7.616, 24.17], [5.075, 5.032, 19.066], [7.083, 4.61, 17.166], [10.389, 4.954, 23.064], [3.388, 6.32, 24.539], [1.642, 6.364, 22.581], [10.385, 8.764, 24.594], [3.387, 10.201, 23.069], [10.466, 9.155, 19.271], [6.886, 6.324, 24.538], [6.887, 8.765, 24.595], [8.638, 1.122, 22.586], [1.639, 1.323, 20.4], [1.639, 3.835, 22.777], [1.53, 7.838, 18.732], [3.388, 3.514, 24.594], [3.388, 4.953, 23.064], [8.636, 7.619, 24.165], [5.139, 2.37, 24.168], [3.39, 1.072, 24.538], [8.622, 1.394, 20.449], [1.633, 1.115, 22.588], [6.932, 5.181, 20.885], [5.465, 7.707, 18.703], [6.887, 10.207, 23.07], [1.57, 2.817, 16.167], [10.395, 10.451, 20.902], [3.453, 7.715, 20.457], [8.638, 2.369, 24.172], [10.408, 2.414, 20.612], [0.676, 4.504, 16.635], [6.892, 1.074, 24.546], [5.51, 5.795, 15.438], [1.364, 9.123, 13.228], [1.648, 6.58, 20.476], [5.603, 7.752, 16.406], [8.254, 5.546, 17.422], [3.734, 8.848, 17.063], [7.784, 1.621, 15.481], [8.983, 3.089, 13.821], [0.78, 6.715, 16.808], [5.127, 2.518, 18.442], [5.064, 8.837, 14.523], [8.892, 0.277, 16.752], [9.036, 6.623, 16.753], [3.28, 10.02, 15.373], [10.136, 7.198, 14.217], [7.338, 4.778, 12.009], [6.396, 5.707, 14.184], [10.392, 3.87, 18.981], [5.948, 4.565, 16.18], [8.676, 0.002, 18.939], [10.105, 8.955, 17.163], [2.01, 7.49, 15.128], [9.066, 2.435, 15.22], [3.353, 3.834, 17.078], [8.754, 8.047, 17.325], [6.449, 2.32, 14.014], [7.403, 6.869, 14.113], [8.576, 5.282, 18.939], [10.166, 2.086, 16.234], [8.675, 7.954, 19.0]]}, "structure_after_r2SCAN": {"cell_angstrom": [10.5, 10.5, 30.0], "elements": "O O O O O O Si Si O Si Si O Si Si O O O Si O O O O O Si O Si O O O O O O Si O O Si Si Si O Si O O O O Si O O O Si O O Si Si Si O Si O O O Si O Si O O O Si O O O Si O O O Hf O Hf O O Hf O O O O O Hf Hf O O O O O O Hf O Hf O O O O Hf O O O O O O Hf Hf Hf Hf O O Hf O O O Hf Hf O O O Hf O O O Hf Hf Hf O Hf O O O Hf Hf O O Hf O O O O O Hf Ho Be O O O Ho O O Ho O Ho O Be Be Ho Be O O O Be O Be Ho O O O O", "tags": "010010110101110000001111100001100101110110010101000011100010001111111111211221122212122212112112111122211112121122222122212122222121121112112111111111111111111111111111111", "positions_angstrom": [[6.141, 8.973, 7.698], [1.154, 1.052, 12.462], [9.391, 1.949, 9.458], [10.166, 5.298, 6.652], [0.893, 7.65, 10.197], [6.963, 2.756, 8.811], [8.353, 3.22, 9.6], [0.815, -0.061, 13.59], [1.742, 6.793, 5.88], [4.532, 8.477, 10.684], [8.683, 5.002, 7.258], [8.836, 0.292, 11.484], [9.458, 3.782, 12.522], [4.574, 2.326, 16.777], [5.403, 3.307, 6.853], [3.148, 7.397, 8.057], [1.824, 9.548, 8.382], [3.17, 6.574, 6.652], [3.683, 3.306, 8.831], [4.172, 9.455, 9.448], [5.106, 9.422, 11.831], [7.165, 10.114, 13.296], [8.732, 8.173, 12.276], [3.264, 4.019, 10.326], [5.61, 7.361, 10.316], [0.199, 6.823, 6.403], [8.494, 9.266, 6.974], [4.538, 7.1, 5.924], [6.724, 8.22, 5.403], [4.516, 4.815, 11.022], [0.443, 3.547, 12.038], [7.877, 6.436, 7.037], [0.592, 8.653, 8.968], [2.786, 2.884, 11.381], [10.077, 9.801, 9.452], [9.041, 0.412, 9.892], [1.961, 6.688, 10.939], [5.56, 9.762, 13.328], [7.638, 0.006, 9.213], [8.813, 6.848, 13.275], [3.605, 1.127, 16.348], [3.407, 5.007, 6.904], [8.854, 4.558, 8.832], [1.485, 6.416, 12.464], [5.357, 8.448, 6.342], [9.025, 5.371, 12.53], [4.016, 9.436, 6.684], [6.6, 4.26, 13.245], [8.147, 7.855, 6.192], [7.968, 3.675, 6.573], [6.979, 1.038, 6.865], [7.304, 10.127, 7.686], [1.215, 7.473, 13.667], [5.628, 5.75, 10.254], [4.899, 0.637, 13.834], [4.506, 4.257, 7.82], [0.11, 7.644, 7.805], [5.345, 5.358, 8.733], [7.588, 8.694, 16.862], [3.329, 9.028, 8.132], [9.567, 7.525, 5.424], [6.842, 2.643, 7.201], [8.339, 3.344, 11.295], [9.698, 10.171, 13.822], [3.26, 7.616, 11.142], [8.61, 9.735, 12.677], [2.177, 5.26, 10.165], [5.583, 2.891, 15.65], [7.064, 5.364, 10.73], [1.686, 2.608, 12.562], [1.454, 0.295, 15.002], [2.063, 2.923, 14.086], [10.598, 3.198, 24.387], [3.579, 8.868, 18.877], [7.1, 7.424, 20.576], [10.596, 9.888, 22.862], [5.347, 8.77, 22.574], [5.372, 10.005, 18.811], [5.395, 6.235, 20.229], [5.346, 6.048, 22.375], [5.347, 3.519, 22.565], [7.095, 3.199, 24.384], [1.914, 5.009, 18.743], [8.846, 8.774, 22.569], [5.297, 0.94, 20.244], [7.097, 4.637, 22.855], [10.599, 6.004, 24.327], [10.594, 0.755, 24.338], [1.86, 2.303, 18.449], [1.846, 8.769, 22.57], [10.588, 4.935, 20.691], [3.619, 2.172, 20.353], [1.846, 7.296, 23.959], [3.589, 10.142, 20.685], [3.466, 3.714, 19.025], [8.848, 3.524, 22.573], [8.704, 2.394, 18.664], [10.643, 7.456, 20.55], [6.923, 2.159, 20.4], [7.121, 8.824, 19.086], [5.354, 0.798, 22.378], [8.847, 6.051, 22.372], [3.594, 8.444, 24.389], [7.139, 10.151, 20.696], [3.554, 4.921, 20.74], [1.876, 10.078, 18.752], [7.096, 3.628, 18.977], [1.847, 2.05, 23.963], [8.896, 6.283, 20.331], [5.346, 7.298, 23.962], [5.274, 4.738, 18.851], [7.315, 4.297, 16.94], [10.599, 4.635, 22.856], [3.597, 6.002, 24.331], [1.851, 6.046, 22.373], [10.595, 8.446, 24.386], [3.597, 9.883, 22.861], [10.662, 8.867, 19.072], [7.096, 6.005, 24.33], [7.097, 8.447, 24.387], [8.848, 0.803, 22.378], [1.833, 1.027, 20.199], [1.849, 3.516, 22.569], [1.732, 7.551, 18.549], [3.598, 3.196, 24.386], [3.598, 4.634, 22.856], [8.846, 7.301, 23.957], [5.348, 2.051, 23.96], [3.599, 0.754, 24.33], [8.828, 1.1, 20.251], [1.843, 0.796, 22.38], [7.139, 4.876, 20.673], [5.668, 7.425, 18.503], [7.097, 9.889, 22.862], [1.691, 2.567, 16.072], [10.592, 10.152, 20.694], [3.662, 7.405, 20.266], [8.847, 2.05, 23.964], [10.618, 2.119, 20.428], [0.821, 4.266, 16.503], [7.101, 0.756, 24.338], [5.608, 5.588, 15.396], [1.412, 9.002, 13.081], [1.847, 6.285, 20.286], [5.78, 7.564, 16.24], [8.475, 5.245, 17.214], [3.908, 8.583, 16.904], [7.894, 1.388, 15.419], [9.035, 2.978, 13.824], [0.957, 6.464, 16.678], [5.31, 2.226, 18.247], [5.122, 8.649, 14.394], [9.097, -0.02, 16.536], [9.233, 6.345, 16.558], [3.344, 9.754, 15.278], [10.172, 7.144, 14.117], [7.332, 4.61, 11.959], [6.458, 5.529, 14.125], [10.578, 3.596, 18.828], [6.077, 4.334, 16.08], [8.896, -0.268, 18.714], [10.31, 8.659, 16.959], [2.083, 7.387, 15.004], [9.131, 2.28, 15.222], [3.51, 3.569, 16.913], [8.948, 7.766, 17.123], [6.596, 2.116, 13.95], [7.426, 6.744, 14.039], [8.782, 5.0, 18.732], [10.272, 1.873, 16.164], [8.879, 7.668, 18.795]]}, "notes_on_the_results": {"known_limit": "Where our DFT code holds a lanthanide's 4f shell in the core, it uses pslibrary's PAW files with an added f projector. That projector was set by agreement with VASP, so a repeat in VASP isn't wholly independent. "}, "run_times": ["melt and quench of 2 cells with the learned potential PET-MAD, 64 runs (171 atoms): 2,297 to 5,352 s each on 4 vCPUs (AMD EPYC, Intel Xeon).", "r²SCAN relaxation in our DFT code, 128 runs (171 atoms): 134 to 730 s each on 16 vCPUs (AMD EPYC, Intel Xeon).", "HSE06 single point in our DFT code, 4 runs (171 atoms): 404 to 484 s each on 16 vCPUs (AMD EPYC)."]}